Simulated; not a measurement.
{"formula": "Ba2YCu5S6", "space_group": "C2/m", "property": "Seebeck coefficient against doping and temperature", "of": {"carriers": "holes"}, "method": {"name": "Boltzmann equation at a constant relaxation time, on r²SCAN's bands with spin–orbit coupling", "program": "The DFT code and BoltzTraP2 26.3.1", "known_error": "In our only tests with gaps over 1 eV in r²SCAN, on three oxides and TiCoSb, whose gaps reach 2.2 eV, it fell short of all 14 measured coefficients, typically by a third. Our checks add no k-points between the lines that a note describes, so a value can occasionally be off by several times what they show, above all where many bands cross near an edge, as in a supercell."}, "notes": ["Each mass is that of one parabolic band with as many holes and the same conductivity or Seebeck coefficient. Those are of the holes alone, and count the undoped crystal's own among them.", "The values without an axis are for grains of all orientations side by side. In so low a symmetry the axes are the conductivity's principal ones, which are found anew at each doping and temperature.", "While one sign of carrier conducts, the coefficient depends on how the relaxation time changes with energy, and not on its length. The second set of values has scattering in proportion to the density of states, which in doped crystals missed measurements by more, nearly always falling short, and sometimes had the wrong sign.", "The highest power factor is sought among the dopings of 10¹⁷ to 10²¹ per cm³ that give the coefficient the carriers' own sign, and leave the Fermi level within 0.5 eV of the gap.", "Doping only moves the Fermi level in the static crystal's bands, which is crude at 10²¹ per cm³. Phonon drag and polarons are left out, and whether the crystal can be so doped or so heated isn't calculated.", "The remaining notes are on the crystal's structure and ground state.", "r²SCAN puts Cu's and Ag's filled d levels too high, so such a compound's gap is typically 0.6 to 1.1 eV too narrow, and can close."], "caution": "Some of these results are doubtful; see the notes after them.", "values": {"net_doping_per_cm3": [1e+18, 1e+19, 1e+20, 1e+21], "seebeck_coefficient_microvolt_per_K": {"300 K": [520, 324, 148, 52], "600 K": [630, 433, 244, 100], "900 K": [559, 502, 310, 144]}, "seebeck_coefficient_with_scattering_by_density_of_states_microvolt_per_K": {"300 K": [458, 263, 88, 7], "600 K": [552, 354, 164, 25], "900 K": [360, 413, 222, 57]}, "seebeck_coefficient_by_axis_microvolt_per_K": {"best conducting": {"300 K": [518, 322, 147, 53], "600 K": [630, 433, 244, 102], "900 K": [559, 504, 312, 147]}, "second": {"300 K": [521, 325, 147, 55], "600 K": [630, 432, 243, 104], "900 K": [668, 503, 310, 144]}, "third": {"300 K": [525, 329, 154, 43], "600 K": [630, 432, 242, 81], "900 K": [365, 487, 296, 121]}}, "conductivity_over_relaxation_time_1e18_per_ohm_m_s": {"300 K": [0.026, 0.26, 2.4, 14], "600 K": [0.019, 0.19, 1.8, 13], "900 K": [0.017, 0.15, 1.4, 11]}, "conductivity_over_relaxation_time_by_axis_1e18_per_ohm_m_s": {"best conducting": {"300 K": [0.053, 0.53, 4.7, 28], "600 K": [0.039, 0.39, 3.6, 25], "900 K": [0.034, 0.29, 2.8, 22]}, "second": {"300 K": [0.018, 0.17, 1.6, 9.0], "600 K": [0.013, 0.13, 1.2, 8.4], "900 K": [0.01, 0.097, 0.94, 7.3]}, "third": {"300 K": [0.0082, 0.081, 0.75, 4.8], "600 K": [0.0063, 0.062, 0.59, 4.0], "900 K": [0.006, 0.046, 0.44, 3.2]}}, "undoped_seebeck_coefficient_microvolt_per_K": {"600 K": -321, "900 K": -305}, "undoped_seebeck_coefficient_with_scattering_by_density_of_states_microvolt_per_K": {"600 K": -542, "900 K": -500}, "undoped_seebeck_coefficient_by_axis_microvolt_per_K": {"best conducting": {"600 K": -331, "900 K": -305}, "second": {"600 K": -712, "900 K": -553}, "third": {"600 K": 863, "900 K": 456}}, "undoped_conductivity_over_relaxation_time_1e18_per_ohm_m_s": {"600 K": 0.00017, "900 K": 0.01}, "undoped_conductivity_over_relaxation_time_by_axis_1e18_per_ohm_m_s": {"best conducting": {"600 K": 0.00036, "900 K": 0.021}, "second": {"600 K": 0.00012, "900 K": 0.0076}, "third": {"600 K": 4.4e-05, "900 K": 0.0025}}, "undoped_carriers_of_each_sign_per_cm3": {"600 K": 3100000000000000.0, "900 K": 2e+17}, "fermi_level_below_the_valence_band_top_eV": {"300 K": [-0.09, -0.03, 0.05, 0.19], "600 K": [-0.25, -0.13, 0.0, 0.17], "900 K": [-0.44, -0.27, -0.08, 0.14]}, "conductivity_mass_in_electron_masses": {"300 K": [1.1, 1.1, 1.2, 2.0], "600 K": [1.4, 1.5, 1.6, 2.2], "900 K": [1.9, 1.9, 2.0, 2.6]}, "seebeck_mass_in_electron_masses": {"300 K": [1.2, 1.2, 1.3, 1.8], "600 K": [1.4, 1.4, 1.5, 1.8], "900 K": [1.7, 1.7, 1.7, 1.9]}, "highest_power_factor_over_relaxation_time_1e10_W_per_m_K2_s": {"300 K": 5.2, "600 K": 14, "900 K": 22}, "doping_at_that_power_factor_per_cm3": {"300 K": 1e+20, "600 K": 4e+20, "900 K": 9e+20}, "seebeck_coefficient_at_that_power_factor_microvolt_per_K": {"300 K": 138, "600 K": 144, "900 K": 153}, "gap_of_these_bands_eV": 1.09}, "structure": {"cell": {"a": 13.781, "b": 4.022, "c": 10.189, "beta": 91.82}, "sites": [["Ba", "4i", 0.2597, 0, 0.7712], ["Y", "2a", 0, 0, 0], ["Cu", "2d", 0, 0.5, 0.5], ["Cu", "4i", 0.114, 0, 0.4717], ["Cu", "4i", 0.4697, 0, 0.2486], ["S", "4i", 0.0633, 0, 0.2559], ["S", "4i", 0.3498, 0, 0.427], ["S", "4i", 0.3708, 0, 0.0586]], "relaxed_in": "r²SCAN", "starting_structure": "a guess, made by putting other elements into another crystal's structure, and relaxing or resizing it with learned potentials"}, "ground_state": {"method": "r²SCAN", "program": "dft", "energy_above_hull_meV_per_atom": 5, "magnetic_order": "none"}, "notes_on_the_results": {"notes": ["The undoped crystal's own electrons and holes change the coefficient by 10 μV/K or more up to 10¹⁸ per cm³ at 900 K, and the second set's often at heavier doping and lower temperature too. Those values hang on the gap, and on giving electrons and holes the same relaxation time. r²SCAN usually makes a gap too narrow. HSE06 gives these bands a gap of 1.83 eV.", "The bands have a gap of 1.09 eV, against a gap of 1.10 eV without spin–orbit coupling.", "Within 0.3 eV of their top, the valence bands have maxima at Γ (one valley) and at Γ (one valley, 0.15 eV lower).", "The sums count the calculated bands' states within 1.2 eV of the band edges, with BoltzTraP2's limit on the Fermi function's argument (fd._FD_XMAX) set to 60. For the second set, our script finds the mean squared velocity at each energy in bins of 0.005 meV, on up to eight randomly shifted k-meshes.", "BoltzTraP2 interpolated the bands from 729 k-points that symmetry leaves distinct, and misses further points near the edges by about 1 meV. The crystal's lattice planes lie up to 10.2 Å apart, so each k-point near a band edge was put on a line of 12 across the zone, at right angles to those planes. As a check, the sums were repeated with lines of half as many, and with a Fourier series that is smoother from one line to the next, each time with other random shifts. That changes the given tables of Seebeck coefficients and conductivities by 1% or less, with a coefficient's size taken as at least 86 μV/K and at most 500.", "The undoped values hang on the gap, and the coefficient above all on the assumption that electrons and holes have the same relaxation time. At 600 K they hold only for a perfect crystal, since a real one's defects can outnumber so few carriers. At 300 K so few carriers cross the gap that they aren't given."]}, "run_times": {"this_property": ["r²SCAN+SOC single point with band energies, 3 runs (14 atoms, 40 k-points): from 34 s (bands at 156 k-points) to 44 s (bands at 43 k-points) on 16 vCPUs, summing to 1.9 min.", "r²SCAN+SOC single point with band energies, 2 runs (14 atoms, 40 k-points): 2.2 min (bands at 197 k-points) and 3.1 min (bands at 198 k-points) on 16 vCPUs (Intel Xeon).", "BoltzTraP2, band interpolation and Boltzmann transport, 3 runs (14 atoms, 11 bands): from 10 s to 12 s (both of those: 729 irreducible k-points) on 4 vCPUs (AMD EPYC), summing to 33 s.", "BoltzTraP2, band interpolation and search for valleys (14 atoms, 11 bands, 340 irreducible k-points): 3 s on 4 vCPUs (AMD EPYC).", "Together these used 2.0 vCPU-hours."]}}